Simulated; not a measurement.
{"formula": "KV3O6(SeO3)2", "space_group": "P6_3", "property": "relaxed structure and formation energy", "method": {"name": "r²SCAN", "program": "dft", "known_error": "On oxides and halides in our tests, it missed measured formation enthalpies by 0.07 eV per atom and volumes by 1% on average. Its competing phases and elements may have used any of our builds. Put on one zero, their energies agreed within 0.13 meV per atom in nine of ten, but about one magnetic run in fifty ended in another state."}, "notes": ["The hull is built from a list of measured and predicted phases of these elements, in the same method. Most of those were relaxed by a learned potential and then loosely by DFT, which in a few left the potential's cell as it was.", "In our tests the cohesive energies of 22 transition metals missed by 0.4 eV per atom on average, and a compound carries its elements' errors in proportion.", "A label such as Se1 counts that element's sites, in the structure's order.", "The formation energy is relative to bcc K, bcc V, trigonal Se and O₂ molecules.", "Our list of phases has no other structure of this formula, so none was compared.", "In a chromate or an alkali metal's vanadate, the gap in r²SCAN can be too wide, as four were by 15 to 23% in our tests."], "caution": "Some of these results are doubtful; see the notes after them.", "values": {"formation_energy_eV_per_atom": -1.939, "energy_above_hull_meV_per_atom": 0, "cohesive_energy_eV_per_atom": 4.94, "band_gap_eV": 2.88, "gap_is_direct": false, "least_direct_gap_eV": 2.95, "density_g_per_cm3": 3.57, "volume_Å3_per_atom": 14.0, "magnetic_order": "none", "dimensions_of_bonding": 3, "is_polar": true, "nearest_neighbours_Å": {"V–O": 1.65, "Se–O": 1.71, "K–O": 2.82}, "neighbours": {"K": "12 O at 2.82 to 3.52 Å [3 more O at 3.66 Å]", "V": "6 O (2 at 1.65 to 1.66 and 4 at 1.91 to 2.14 Å, the nearest two 104° apart) [VO₆ octahedron, uneven bonds, angles 77 to 104°]", "Se1 and Se2": "3 O at 1.71 Å [SeO₃ trigonal pyramid]", "O1 and O3": "2 V (1 at 1.65 to 1.66 and 1 at 2.12 to 2.14 Å) (141 to 144° apart) and 1 K at 2.82 to 3.16 Å", "O2 and O4": "1 Se at 1.71 Å, 1 V at 1.91 to 1.97 Å (Se–O–V 129 to 130°) and 1 K at 3.50 to 3.52 Å"}, "shortest_distances_of_other_pairs_Å": {"V–V": 3.58, "K–V": 3.6}, "lowest_mixture_of_other_formulas": [{"formula": "V2O3(SeO3)2", "space_group": "P2_1/c", "share_of_atoms": 0.481, "formation_energy_eV_per_atom": -1.676, "structure_is_from": "the Materials Project"}, {"formula": "KVO2(SeO3)", "space_group": "Pbcm", "share_of_atoms": 0.296, "formation_energy_eV_per_atom": -1.881, "structure_is_by_analogy": true}, {"formula": "KV3O8", "space_group": "P2_1/m", "share_of_atoms": 0.222, "formation_energy_eV_per_atom": -2.523, "structure_is_from": "the Materials Project"}], "energy_above_that_mixture_meV_per_atom": -14}, "measured": ["Measured at 298 K: a = 7.121 Å and c = 11.400 Å (Harrison et al., Acta Crystallographica C, 1995; COD 2004218). The relaxed volume is 0.6% larger. In the measured cell, the relaxed fractional coordinates put the farthest atom 0.49 Å from its measured place.", "Measured: volume 13.91 Å³/atom (298 K, diffraction)."], "structure": {"cell": {"a": 7.089, "c": 11.577}, "sites": [["K", "2b", "1/3", "2/3", -0.0445], ["V", "6c", 0.1225, 0.3336, 0.318], ["Se", "2a", 0, 0, 0.0982], ["Se", "2b", "1/3", "2/3", 0.5422], ["O", "6c", 0.0798, 0.5383, 0.2932], ["O", "6c", 0.1184, 0.8666, 0.1622], ["O", "6c", 0.1228, 0.8704, 0.8505], ["O", "6c", 0.198, 0.7825, 0.4795]], "relaxed_in": "r²SCAN", "before_relaxation": {"source": "a measured one from the Crystallography Open Database", "space_group": "P6_3", "cell": {"a": 7.121, "c": 11.4}, "sites": [["K", "2b", "1/3", "2/3", 0], ["V", "6c", 0.12, 0.3337, 0.318], ["Se", "2a", 0, 0, 0.0954], ["Se", "2b", "1/3", "2/3", 0.5448], ["O", "6c", 0.0743, 0.5342, 0.2887], ["O", "6c", 0.1165, 0.8656, 0.16], ["O", "6c", 0.1233, 0.8674, 0.8516], ["O", "6c", 0.199, 0.7807, 0.481]]}}, "notes_on_the_results": {"notes": ["DFT reaches this structure both by itself and after a learned potential has taken the relaxation's first steps. No distortion of lower symmetry was looked for, except any that an order of spins or orbitals brings, so the crystal may be unstable against one.", "The crystal's relaxation moved far from the starting structure.", "Through its 6 O, V shares corners with 4 V (V–O–V 141 to 144°) and 2 Se. Through its 3 O, each Se shares corners with 3 V. That count leaves out K.", "The relaxed crystal is itself among the listed phases, one from the Materials Project, and the Materials Project or the COD lists a sample in its space group.", "No moments survive from a start with parallel spins.", "The band gap is indirect, from H to A. The least direct gap lies at M."]}, "run_times": {"relaxation_and_ground_state": ["The learned potential PET-OMat, first guess at the structure, which DFT may not use (36 atoms): 10 s on 4 vCPUs (AMD EPYC).", "r²SCAN single point, 2 runs (36 atoms, 32 k-points, spin-polarised): 15 s each on 16 vCPUs (AMD EPYC).", "r²SCAN relaxation, 4 runs (36 atoms): from 11 s (18 k-points, 4 steps) to 30 s (32 k-points, 10 steps) on 16 vCPUs (AMD EPYC), summing to 78 s.", "r²SCAN single point with band energies, 2 runs (36 atoms, 32 k-points): 15 s (bands at 17 k-points) and 21 s (bands at 25 k-points) on 16 vCPUs (AMD EPYC).", "Together these used 39 vCPU-minutes."]}}